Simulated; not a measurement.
{"formula": "Ni4Rh4Pt", "space_group": "I4/mmm", "property": "orbital make-up of the electronic states", "method": {"name": "r²SCAN, with Löwdin's projections of the states", "program": "our DFT code", "known_error": "In our tests on 61 crystals, our DFT code and VASP agreed within 0.05 eV on a centre and 1 point on a share nine times in ten, but another choice of orbitals often changes a share by 10 to 60% of itself, and typically moves a centre by 0.1 eV, or by 0.3 for an early metal's d and 0.7 for a metal's p."}, "notes": ["Our DFT code projects the states on free atoms' orbitals, made orthogonal by Löwdin's method, and our own script averages over energy, so counts and shares are approximate.", "A shell's centre is the mean energy of the middle 80% of its filled states, over all its element's atoms, and its marks are the means around their 10% and 90% points. Its count includes its share of the bonds, so a formally empty shell has one too.", "Energies are from the Fermi level, and states are counted down to −12 eV. A shell may have gaps between its marks, so its centre is a mean and needn't be a level. Weight in a distant band can pull a mark far out, and the centre too.", "Densities of states are of both spins, and are converged to about 5%, except beside narrow peaks and in dips. Those at the Fermi level are averaged over about 0.1 eV, so beside a steep edge they take in its tail.", "The rest of the states lies in shells that aren't named, such as most elements' outer s, or in no orbital, as between the atoms. Most metals' empty p shells aren't projected on, so their neighbours' counts and shares take in part of that weight.", "These states are calculated without spin–orbit coupling, which would split Pt 5d.", "The remaining notes are on the crystal's structure and ground state.", "The magnetic orders were compared without spin–orbit coupling, which is strong on Rh, and can change which is lowest.", "r²SCAN can give a metal moments that are too large, or that the real one lacks, and can choose the wrong order."], "structure": {"cell": {"a": 7.916, "c": 3.677}, "sites": [["Ni", "8h", 0.3306, 0.3306, 0], ["Rh", "8i", 0.3319, 0, 0], ["Pt", "2a", 0, 0, 0]], "relaxed_in": "r²SCAN", "starting_structure": "a calculated one from the Alexandria database"}, "values": {"filled_shells": {"Ni 3d": {"electrons_per_atom": 8.7, "centre_eV": -2.16, "lower_mark_eV": -4.3, "upper_mark_eV": -0.6}, "Rh 4d": {"electrons_per_atom": 8.2, "centre_eV": -3.02, "lower_mark_eV": -5.4, "upper_mark_eV": -0.6}, "Pt 5d": {"electrons_per_atom": 8.9, "centre_eV": -3.89, "lower_mark_eV": -5.8, "upper_mark_eV": -1.0}}, "states_at_the_fermi_level_per_eV_per_atom": 0.79, "mean_states_per_eV_per_atom_in_ranges_from_the_fermi_level": {"−1.5 to 0 eV": 1.59, "−0.3 to 0 eV": 1.09, "0 to 0.3 eV": 0.81, "0 to 1.5 eV": 0.81}, "shares_at_the_fermi_level_percent": {"Rh 4d": 48, "Ni 3d": 38, "Pt 5d": 6, "the rest": 8}, "states_at_the_fermi_level_per_eV_per_atom_of_its_element": {"Ni 3d": 0.68, "Rh 4d": 0.86, "Pt 5d": 0.41}}, "ground_state": {"method": "r²SCAN", "program": "our DFT code", "energy_above_hull_meV_per_atom": 37, "magnetic_order": "ferromagnetic"}, "notes_on_the_results": {"notes": ["Within 1.5 eV of the Fermi level the density of states, per eV and atom and averaged over about 0.1 eV, is highest (2.06) at the lower end of that range. Within 1.5 eV of the Fermi level it is lowest (0.31) at the upper end of that range."]}, "run_times": {"this_property": ["Our DFT code, r²SCAN single point with density of states (9 atoms, 11×11×11 k-mesh, 20×20×20 k-mesh for the density of states, spin-polarised): 61 s on 16 vCPUs (AMD EPYC)."]}}